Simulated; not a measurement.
{"formula": "La4AuO4I3", "space_group": "Amm2", "property": "effective masses", "method": {"name": "r²SCAN+rVV10 without spin–orbit coupling or phonons, as the bare bands' conductivity masses, averaged over each edge's carriers at 300 K", "program": "The DFT code and BoltzTraP2 26.3.1", "known_error": "We have no test on bands as narrow as its holes', whose masses depend strongly on the functional, and whose real carriers often hop as small polarons, while in our tests the electrons' masses of 12 semiconductors were 8% off HSE06's."}, "notes": ["The layers lie in the ab plane.", "A carrier's mass is the harmonic mean over directions.", "The distance to the next band is the least at one k-point, among the states within 0.1 eV of the edge.", "Spin–orbit coupling on its heavy atoms can change the masses markedly.", "Coordinates of k are in the reciprocal axes of the conventional cell.", "The remaining notes are on the crystal's structure and ground state.", "In our tests on compounds of Rh, Ir, Pd, Pt or Au with oxygen or a halogen, the gap in r²SCAN+rVV10 was typically 30 to 50% narrower than HSE06's, which may itself be too wide.", "With spin–orbit coupling a gap in r²SCAN+rVV10 is usually too narrow, so it needn't be nearer the real one than the gap without."], "structure": {"cell": {"a": 4.148, "b": 8.301, "c": 16.846}, "sites": [["La", "2a", 0, 0, 0], ["La", "2a", 0, 0, 0.4945], ["La", "4e", 0.5, 0.2436, 0.6381], ["Au", "2a", 0, 0, 0.7369], ["O", "2b", 0.5, 0, 0.0691], ["O", "2b", 0.5, 0, 0.5626], ["O", "4d", 0, 0.2466, 0.5659], ["I", "2a", 0, 0, 0.2406], ["I", "4e", 0.5, 0.2379, 0.885]], "relaxed_in": "r²SCAN+rVV10", "starting_structure": "a calculated one, made by putting other elements into a structure from the Materials Project or the Crystallography Open Database and relaxing it with the learned potential PET-OMat"}, "values": {"electron_mass_mₑ": 0.87, "electron_masses_by_direction_mₑ": {"along a": 0.53, "along b": 1.3, "along c": 1.3}, "electron_mass_within_layers_mₑ": 0.75, "electron_density_of_states_mass_mₑ": 0.9, "effective_density_of_conduction_states_at_300_K_per_cm3": 2.1e+19, "conduction_bottom_at": "zone-boundary point k = (0.5, 0, 0)", "distance_to_the_next_conduction_band_eV": 0.58, "hole_mass_mₑ": 3.6, "hole_masses_by_direction_mₑ": {"along b": 2.6, "along c": 3.6, "along a": 5.6}, "hole_mass_within_layers_mₑ": 3.5, "hole_density_of_states_mass_mₑ": 7.5, "effective_density_of_valence_states_at_300_K_per_cm3": 5.1e+20, "valence_top_at": "near k = (0, 0.33, 1)", "distance_to_the_next_valence_band_eV": 0.19}, "ground_state": {"method": "r²SCAN+rVV10", "program": "dft", "energy_above_hull_meV_per_atom": 41, "magnetic_order": "none"}, "run_times": {"this_property": ["r²SCAN+rVV10 single point with band energies, 5 runs (12 atoms, 32 k-points): from 12 s (bands at 42 k-points) to 71 s (bands at 320 k-points) on 16 vCPUs (Intel Xeon), summing to 3.6 min.", "r²SCAN+rVV10 single point with band energies (12 atoms, 32 k-points, bands at 1 k-point): 10 s on 4 vCPUs (Intel Xeon).", "BoltzTraP2, band interpolation and Boltzmann transport (12 atoms, 4 bands, 507 irreducible k-points): 3 s on 4 vCPUs (AMD EPYC).", "Together these used 59 vCPU-minutes."]}}